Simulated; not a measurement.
{"formula": "Mg2Co3Si", "space_group": "P6_3/mmc", "property": "electric field gradients and quadrupole couplings", "method": {"name": "r²SCAN", "program": "dft", "known_error": "In our tests on 74 crystals, none a known magnet or with a U, 83 quadrupole couplings lay typically 10% from the measured ones, but small ones can be far off, and in four salts with nearly degenerate d orbitals Fe's Mössbauer splittings were mostly 1.6 to 3 times too large."}, "notes": ["The gradients are for atoms at rest. Vzz is the tensor's principal value of largest size. A coupling is the size of eQVzz/h, for the isotope's tabulated quadrupole moment Q (Stone, IAEA, INDC(NDS)-0833, 2021).", "The gradients are those of the magnetic state, whose order, uneven filling of the orbitals or slight distortion can give a site a gradient or an asymmetry that the structure's symmetry forbids. Where it makes a site's atoms differ, the largest is given. An NQR line leaves out the hyperfine field of that order, which would split it.", "The remaining notes are on the crystal's structure and ground state.", "r²SCAN can give a metal moments that are too large, or that the real one lacks, and can choose the wrong order."], "caution": "Some of these results are doubtful; see the notes after them.", "values": {"sites": {"Mg": {"Vzz_1e21_V_per_m2": -0.87, "asymmetry": 0.0, "isotope": "25Mg", "quadrupole_coupling_size_MHz": 4.2, "highest_NQR_line_MHz": 1.26}, "Co": {"Vzz_1e21_V_per_m2": -1.59, "asymmetry": 0.72, "Vzz_axis": "at right angles to c", "isotope": "59Co", "quadrupole_coupling_size_MHz": 16.2, "highest_NQR_line_MHz": 3.27}, "Si": {"Vzz_1e21_V_per_m2": -4.2, "asymmetry": 0.0}}}, "structure": {"cell": {"a": 4.872, "c": 7.718}, "sites": [["Mg", "4f", "1/3", "2/3", 0.0643], ["Co", "6h", 0.8291, 0.6582, 0.25], ["Si", "2a", 0, 0, 0]], "relaxed_in": "r²SCAN", "starting_structure": "a calculated one from the Alexandria database"}, "ground_state": {"method": "r²SCAN", "program": "dft", "energy_above_hull_meV_per_atom": 0, "magnetic_order": "antiferromagnetic"}, "notes_on_the_results": {"notes": ["At Co, a coarser mesh of k-points changes the gradient by 6%.", "By Löwdin's projections, Co's d orbitals hold 7.89 electrons, and dxy + dx²−y² − (dxz + dyz)/2 − dz² is +0.21, with z along the axis of Vzz. These counts move charge from anions to cations, so they compare only between sites with like neighbours, and to about 0.03 electron. A positive imbalance makes Vzz more positive, but uneven p orbitals, which aren't counted, often outweigh it.", "At Mg and Si, a coarser mesh of k-points may change the gradient by up to a quarter, or by 0.04 × 10²¹ V/m² where it is small."]}, "run_times": {"this_property": ["r²SCAN single point with electric field gradients, 2 runs (12 atoms, spin-polarised): 31 s (700 k-points) and 85 s (1,521 k-points) on 16 vCPUs (Intel Xeon).", "r²SCAN single point (12 atoms, 700 k-points, spin-polarised): 21 s on 16 vCPUs (AMD EPYC).", "Together these used 37 vCPU-minutes."]}}